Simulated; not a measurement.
{"formula": "TaOsTe4", "space_group": "Pmn2_1", "property": "Bader charges", "method": {"name": "r²SCAN+rVV10, with Bader's analysis of the density", "program": "our DFT code", "known_error": "In our tests on over 100 crystals, our DFT code's and VASP's mean charges of an element differed by 0.01 e in the median, and by about 0.3 e at most, in perchlorates, where our DFT code's match a calculation with all the electrons."}, "notes": ["Sites are numbered by element in the order of the structure's list, and are given only where an element's atoms differ by 0.05 e or more.", "A Bader charge is not an oxidation state: in a salt it's usually smaller, and in an alloy it also counts how the atoms share the space.", "Our own script averages the atoms' charges, and gives any maximum of the density on a bond between two like atoms of a non-metal or metalloid to those atoms.", "Electrons between the atoms, as in an electride, count as an atom's unless the density has a maximum there.", "The values leave out spin–orbit coupling."], "values": {"mean_charges_e": {"Os": -0.36, "Ta": 1.4, "Te": -0.26}, "charges_of_unlike_sites_e": {"Te1": 0.05, "Te2": -0.38, "Te3": -0.58, "Te4": -0.38, "Te5": -0.58, "Te6": -0.13, "Te7": 0.07, "Te8": -0.14}, "mean_basin_volumes_Å3": {"Os": 18.6, "Ta": 14.6, "Te": 30.9}}, "structure": {"cell": {"a": 3.766, "b": 12.397, "c": 13.428}, "sites": [["Os", "2a", 0, 0.0362, 0], ["Os", "2a", 0, 0.2709, 0.4857], ["Ta", "2a", 0, 0.5514, 0.0034], ["Ta", "2a", 0, 0.784, 0.4863], ["Te", "2a", 0, 0.0727, 0.3944], ["Te", "2a", 0, 0.1689, 0.8427], ["Te", "2a", 0, 0.3397, 0.1014], ["Te", "2a", 0, 0.4004, 0.6468], ["Te", "2a", 0, 0.5727, 0.3918], ["Te", "2a", 0, 0.6889, 0.8487], ["Te", "2a", 0, 0.8382, 0.0898], ["Te", "2a", 0, 0.9253, 0.6369]], "relaxed_in": "r²SCAN+rVV10", "starting_structure": "a calculated one from the Materials Project"}, "ground_state": {"method": "r²SCAN+rVV10", "program": "our DFT code", "energy_above_hull_meV_per_atom": 7, "magnetic_order": "none"}, "run_times": {"this_property": ["Our DFT code, r²SCAN+rVV10 single point with Bader charges (24 atoms, 162 k-points): 75 s on 16 vCPUs (AMD EPYC)."]}}